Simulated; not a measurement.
{"series": "Ni(tmeda)Cl2* + AlCl3* → Ni(tmeda)Cl* + AlCl4* (tmeda is tetramethylethylenediamine, C6H16N2), on the clean faces of conductors", "what_changes": "the face", "about": "These values are gathered from the members' own records, and the series may have further members that aren't given here. A pair of members is compared in the methods that have both. The methods disagree on it if two put it in opposite orders, each by more than any stated margin, and it's otherwise too close to tell if one is within that margin. Signs are counted likewise. A percentage is null where the mean size is within the margin. Agreement between methods doesn't show that they're right.", "quantities": [{"quantity": "the reaction's energy, in eV", "methods_and_checks": ["Plane-wave PAW DFT. rev-vdW-DF2 made the structures and vibrations, from starts that learned potentials proposed, and r²SCAN+rVV10, optB88-vdW and RPBE are single points on those structures. optB88-vdW is close kin to rev-vdW-DF2, so their agreement shows little, and RPBE has no dispersion, so it binds large fragments too weakly. A star marks what is adsorbed. Each fragment is alone in its cell on a clean face, where a film that grows is crowded and rough. Energies are electronic, with no zero-point energy unless they say so. Against 9 binding energies of H, O and small molecules on Ru, Rh and Ir, derived from measurements, the mean absolute error was 0.33 eV (29% of the mean size) in rev-vdW-DF2, 0.49 (43%) in r²SCAN+rVV10, 0.33 (29%) in optB88-vdW and 0.29 (25%) in RPBE. In rev-vdW-DF2, all of them were too strong. RPBE's error is mostly that of NH₃ and two alkanes, which it binds too weakly or not at all. In rev-vdW-DF2, 7 differences between them of over 0.2 eV (0.61 on average) were 25% off, and 100% had the right sign. So rev-vdW-DF2 missed our pass mark (0.2 eV and 25%, with differences under 50% off and 85% right in sign). Trends between faces are barely tested. No measured case had a halogen, a precursor or a large ligand, or was on Mo or a compound. In all 26 whole reactions that were checked against tabulated enthalpies (of metal halides, carbonyls and RuO₄), all four methods put the way from the gaseous precursor to the film too far uphill, by a mean 1.6 to 1.9 eV a molecule (47% to 57% of the mean size). Their spread doesn't show this error, and how it's shared among the steps is unknown."], "members": [{"member": "NiAl(100)", "rev-vdW-DF2": 0.08, "r²SCAN+rVV10": 0.15, "optB88-vdW": 0.11, "RPBE": 0.11}, {"member": "NiAl(110)", "note": "Ni(tmeda)Cl2* is taken as it lands from the gas, with no full bond from its Ni to the slab. A form with one may be much lower, and may be the one in which it lands on another face.", "rev-vdW-DF2": -0.56, "r²SCAN+rVV10": -0.14, "optB88-vdW": -0.59, "RPBE": -0.41}, {"member": "Ni₂Al₃(10-11)", "rev-vdW-DF2": 0.16, "r²SCAN+rVV10": 0.15, "optB88-vdW": 0.22, "RPBE": 0.11}], "agreement": {"margin": 0.05, "all methods but RPBE": {"on_each_member's_sign": {"agree": 3, "disagree": 0}, "on_each_pair's_order": {"agree": 2, "disagree": 0, "too_close_to_tell": 1}}, "all methods": {"on_each_member's_sign": {"agree": 3, "disagree": 0}, "on_each_pair's_order": {"agree": 2, "disagree": 0, "too_close_to_tell": 1}}, "r²SCAN+rVV10 against rev-vdW-DF2": {"on_each_member's_sign": {"agree": 3, "disagree": 0}, "on_each_pair's_order": {"agree": 2, "disagree": 0, "too_close_to_tell": 1}, "mean_difference": 0.16, "mean_absolute_difference_as_percent_of_the_mean_size": 62.5, "mean_absolute_difference_in_changes_between_members_as_percent_of_their_mean_size": 59.7}, "optB88-vdW against rev-vdW-DF2": {"on_each_member's_sign": {"agree": 3, "disagree": 0}, "on_each_pair's_order": {"agree": 3, "disagree": 0}, "mean_difference": 0.02, "mean_absolute_difference_as_percent_of_the_mean_size": 15.0, "mean_absolute_difference_in_changes_between_members_as_percent_of_their_mean_size": 12.5}, "RPBE against rev-vdW-DF2": {"on_each_member's_sign": {"agree": 3, "disagree": 0}, "on_each_pair's_order": {"agree": 2, "disagree": 0, "too_close_to_tell": 1}, "mean_difference": 0.0433, "mean_absolute_difference_as_percent_of_the_mean_size": 28.8, "mean_absolute_difference_in_changes_between_members_as_percent_of_their_mean_size": 27.8}}}, {"quantity": "the barrier, as the rise from the reactants to the highest of them, the top and the products, in eV", "methods_and_checks": ["Plane-wave PAW DFT. rev-vdW-DF2 made the structures and vibrations, from starts that learned potentials proposed, and r²SCAN+rVV10, optB88-vdW and RPBE are single points on those structures. optB88-vdW is close kin to rev-vdW-DF2, so their agreement shows little, and RPBE has no dispersion, so it binds large fragments too weakly. A star marks what is adsorbed. Each fragment is alone in its cell on a clean face, where a film that grows is crowded and rough. Energies are electronic, with no zero-point energy unless they say so. Against 15 barriers of small molecules on Ru, Rh, Ir and NiAl, derived from measurements (three are those of functionals that match molecular beams, one of them RPBE), the mean absolute error was 0.41 eV (46% of the mean size) in rev-vdW-DF2, 0.50 (55%) in r²SCAN+rVV10, 0.35 (39%) in optB88-vdW and 0.16 (18%) in RPBE. On average rev-vdW-DF2 put the 7 from the gas 0.56 eV (77%) too low, the 5 splittings on the surface 0.29 eV (31%) too low and the 3 recombinations 0.28 eV (22%) too high. In rev-vdW-DF2, 29 differences between them of over 0.2 eV (0.87 on average) were 58% off, and 86% had the right sign. So rev-vdW-DF2 missed our pass mark (0.2 eV and 25%, with differences under 50% off and 85% right in sign). RPBE met it. Trends between faces are barely tested. No measured case had a halogen, a precursor or a large ligand, or was on Mo or a silicide. In all 26 whole reactions that were checked against tabulated enthalpies (of metal halides, carbonyls and RuO₄), all four methods put the way from the gaseous precursor to the film too far uphill, by a mean 1.6 to 1.9 eV a molecule (47% to 57% of the mean size). Their spread doesn't show this error, and how it's shared among the steps is unknown."], "members": [{"member": "NiAl(100)", "note": "The Ni–Cl distance is already 2.67 Å in the minimum before this saddle, which is past what counts as a bond.", "rev-vdW-DF2": 0.24, "r²SCAN+rVV10": 0.28, "optB88-vdW": 0.23, "RPBE": 0.43}, {"member": "NiAl(110)", "note": "On the lowest proposed path DFT couldn't converge this step's saddle, so the barrier is only an estimate, which may be too high or too low. Further bonds part past its top. Ni(tmeda)Cl2* is taken as it lands from the gas, with no full bond from its Ni to the slab. A form with one may be much lower, and may be the one in which it lands on another face. The minimum just before the top, with the reactants side by side, lies 0.24 eV below them apart, so the barrier from there is that much higher.", "r²SCAN+rVV10": 0.45, "RPBE": 0.82}, {"member": "Ni₂Al₃(10-11)", "note": "On the lowest proposed path DFT couldn't converge this step's saddle, so the barrier is only an estimate, which may be too high or too low. ", "rev-vdW-DF2": 1.53, "r²SCAN+rVV10": 1.57, "optB88-vdW": 1.62, "RPBE": 1.84}]}]}